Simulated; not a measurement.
{"formula": "Zr4MnIr3", "space_group": "I4/mmm", "property": "magnetocrystalline anisotropy and orbital moments", "method": {"name": "r²SCAN with spin–orbit coupling, in the projected form, by second variation, summed by tetrahedra", "program": "dft", "known_error": "On 20 ferromagnetic metals in our tests, given their measured structures and orders, it had the measured easy direction for 16 and the anisotropy constant within a factor of two for 10, but another order can reverse its sign. r²SCAN has no unique form for spins that can tilt. On 60 random magnets with small cells, in the DFT code but with smearing, older PAW data and coarser k-meshes, the spin–orbit part in its multicollinear form, which we trust less, differed from the projected form's by a median of 21%, and had the other sign for 6. In the projected form, second variation came within 10% of self-consistent runs for 56 of the 58 of those that had both."}, "notes": ["The anisotropy field is 2K/M, the magnetic hardness is √(K/μ₀M²), and the bound on the energy product is for a coercivity as large as that field.", "With so heavy an element, second variation can be a third off a self-consistent result.", "The anisotropy is for 0 K, and includes the dipolar energy. We haven't tested the orbital moments against measurements.", "An element's sites are numbered as they come in the structure.", "The remaining notes are on the crystal's structure and ground state.", "r²SCAN can give a metal moments that are too large, or that the real one lacks, and can choose the wrong order."], "structure": {"cell": {"a": 4.694, "c": 13.118}, "sites": [["Zr", "8g", 0, 0.5, 0.1256], ["Mn", "2a", 0, 0, 0], ["Ir", "2b", 0, 0, 0.5], ["Ir", "4e", 0, 0, 0.2339]], "relaxed_in": "r²SCAN", "starting_structure": "a calculated one from the Alexandria database"}, "values": {"anisotropy_constant_MJ_per_m3": 1.71, "anisotropy_energy_meV_per_magnetic_atom": 1.5, "easy_axis": "c", "direction_is_clear_of_the_k_point_error": true, "anisotropy_field_T": 17, "magnetic_hardness_parameter": 5.71, "bound_on_the_energy_product_kJ_per_m3": 13, "spin_magnetisation_T": 0.26, "orbital_moments_μB": {"spins along c": {"Zr": -0.022, "Mn": 0.026, "Ir1": 0.06, "Ir2": 0.025}, "spins along a": {"Zr": -0.024, "Mn": 0.032, "Ir1": 0.07, "Ir2": 0.034}}}, "ground_state": {"method": "r²SCAN", "program": "dft", "energy_above_hull_meV_per_atom": 114, "magnetic_order": "ferromagnetic"}, "notes_on_the_results": {"notes": ["Spin–orbit coupling is added to the collinear state by second variation. In r²SCAN the spin moments within atomic spheres are Zr −0.15, Mn 3.58, Ir1 0.37, Ir2 0.14 μB. The magnetic atoms are taken to be those of Mn.", "The easy axis is c. Spins at right angles to it, along a, cost 1.54 meV per magnetic atom more, so K = 1.71 MJ/m³, to within about 0.15 from the k-points and how they are summed.", "In meV per magnetic atom, the energy along a less that along c is made of +1.41 from spin–orbit coupling in second variation with smearing, +0.14 from removing the smearing and −0.01 from the dipolar fields between the atoms (without a sample's shape). Half the change in each element's spin–orbit energy is Zr +0.02, Mn +0.06, Ir +1.41. That splits what two elements cause together equally between them, and would add up to the first part if second order were exact.", "Orbital moments are means over a site's atoms, projected on orthogonalised (Löwdin) atomic orbitals, in second variation, and positive where parallel to the atom's spin.", "The dipolar part is summed over the spin density of the run without spin–orbit coupling. It leaves out each atom's field on itself, taking an atom to be all the points that lie nearest to it.", "In its projected form, r²SCAN sees the spin density only along the direction that is being tested, so a tilt of the spins away from that direction has no exchange field.", "The finest k-mesh has 6,912 points. The directions' energies are summed on it by tetrahedra, which have no smearing but converge more slowly with the k-mesh. The density, the spin and orbital moments and the elements' shares have a Gaussian smearing of 0.1 eV. The PAW data and the cutoff, of 627 eV, are the defaults of the DFT code."]}, "run_times": {"this_property": ["r²SCAN single point (8 atoms, 256 k-points, spin-polarised): 27 s on 4 vCPUs (Intel Xeon).", "NumPy and SciPy, dipolar sum over the spin density: 6 s on 4 vCPUs (Intel Xeon).", "r²SCAN single point with force-theorem magnetic anisotropy, continued from the converged state, 3 runs (8 atoms, 256 k-points, spin-polarised): from 71 s to 7.9 min (6,912-point k-mesh for the non-self-consistent bands) on 4 vCPUs (Intel Xeon), summing to 13 min.", "Together these used 54 vCPU-minutes."]}}